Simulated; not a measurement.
{"property": "core-level binding energies and their shifts (XPS)", "surface": "bare cubic TaN(100), distorted", "species": "W(CO)6 (hexacarbonyltungsten), adsorbed whole. 2 of its C are each bonded to 2 Ta of the surface; 4 of its O are each bonded to 1 Ta of the surface. Within the slab 1 Ta–N bond formed.", "series": ["Core levels after adsorption of the metal carbonyls on bare cubic TaN(100), distorted, changing the metal", "Core levels after adsorption of compounds of W on bare cubic TaN(100), distorted, changing the ligands"], "slab": "The slab was cut from the bulk crystal, with 3 atomic layers. The lowest is held at the bulk's places. The best arrangements from annealing with the learned potential PET-MAD-S were at most 0.01 eV lower in DFT. Here its cell has 48 Ta, 48 N, W, 6 C and 6 O in all, on 1.54 nm², which makes 0.65 of the added species per nm². Real cubic TaN has vacancies. This perfect, thin slab distorts, which lifts one top N in four and lowers the energy by about 0.17 eV for each top Ta. That pattern is this cell's, not a measured one, and an adsorbate can change it. The clean face is metastable, as a rearranged form of a slab of 64 atoms lies about 0.9 eV lower in r²SCAN+rVV10.", "definition": "A binding energy is the energy that takes one electron out of that atom's core shell, with the other electrons relaxed and the nuclei held, as in the main line of an X-ray photoelectron spectrum (XPS). It counts from the Fermi level. For a shift from a gas, the clean face's work function is added. A shift is this line less the other, so that a positive one is a higher binding energy. Its initial-state part is the change in the depth of the shell's Kohn–Sham level without a hole, and its final-state part is the rest, which is negative where the hole is better screened. Satellites, multiplets and vibrations are left out.", "method": "Plane-wave PAW DFT in VASP 6.6.1, in r²SCAN, RPBE and PBEsol, all on that one structure, with a cutoff of 450 eV, real-space projectors, Gaussian smearing of 0.15 eV, a Γ-centred 3×3 mesh, and the Coulomb kernel cut off across the vacuum. The PAW files are Ta_pv, N_GW, W_sv_GW, C and O. Each energy is the difference of two self-consistent total energies, with and without the hole (ΔSCF). The hole is spherical and has no spin, and the rest of the core is frozen. The runs have no spin. The electron goes to the Fermi level. Our own classical correction, for a charge and its mirror image with the calculated dipole, takes out the repulsion of the hole's periodic images. Charges are Bader's, from critic2, and count the hole's own. They're only a rough guide to a shift, since a hole makes its atom's basin swell, and the border between two atoms of one element moves easily. So a species' gain of Bader electrons overstates what the hole draws from the slab, most of all where its atom is bonded to the surface. A bond here is a distance within about 0.4 Å of the sum of two covalent radii.", "scale": "The calculation gives only differences, so each functional is made to match one measured line of each element, which no shift depends on: W 4f7/2 at 31.4 eV from the Fermi level in tungsten (as given by the X-Ray Data Booklet); O 1s at 539.9 eV in H2O gas (as given by Ozaki et al., 2016); C 1s at 290.84 eV in CH4 gas (as given by Wang and Chong, 2025); Ta 4f7/2 at 21.6 eV from the Fermi level in tantalum (as given by the X-Ray Data Booklet); N 1s at 405.52 eV in NH3 gas (as given by Jana and Herbert, 2023).", "known_errors": "Our lab check was on faces of metals, clean and with atoms or small molecules. r²SCAN missed 19 measured shifts of the substrate's own top atoms by 0.07 eV on average, or 20% of their mean size (RPBE by 0.06 eV and PBEsol by 0.06 eV), and by 0.1 at most, and had the right sign in 15 of the 15 of 0.2 eV or more. It missed 34 binding energies by 0.20 eV on average, or 0.05% (RPBE by 0.26 eV and PBEsol by 0.27 eV), and by 0.7 at most. In a change of those from one species or surface to another it missed by 0.29 eV, or 23% of the changes' mean size. That met our own marks. It had no case like this one, with such a species on this sort of substrate, so these values' errors may be larger. A transition metal's own line in a compound is less sure: r²SCAN missed 6 measured shifts of Ti, Cr, Fe and Co between gases by 0.45 eV on average, or 18% (HSE06 by 0.30 eV). The scale of W and Ta is set in a metallic crystal, and carries over to other materials less well. On such scales r²SCAN's binding energies of gases were off from measurements by -0.1 to +0.1 eV for Sn, -1.2 to -0.3 eV for Ti, -1.1 to -0.3 eV for Cr, +0.3 to +0.4 eV for Fe and +0.2 to +0.9 eV for Co (at most 0.3%), and no other element was tested. A distance between such a line and another element's has that error too, and shifts between like compounds should be surer. On the molecules by which we chose the PAW files, r²SCAN's shifts differed on average from those of all-electron PySCF, whose whole core relaxes, by 0.07 eV for W (1%; 4 molecules; 0.03 eV in the final-state part alone), 0.03 eV for O (2%; 8 molecules; 0.05 eV in the final-state part alone), 0.05 eV for C (1%; 10 molecules; 0.03 eV in the final-state part alone), 0.19 eV for Ta (6%; 3 molecules; 0.07 eV in the final-state part alone) and 0.04 eV for N (1%; 8 molecules; 0.02 eV in the final-state part alone). In tests on Al, Cu or Ru, a line moved by 0.02 eV on average and 0.07 at most with the holes twice as far apart, at the same coverage (6 holes, in PBEsol); by 0.01 eV on average and 0.02 at most with a finer k-mesh (6 holes, in PBEsol); by 0.04 eV on average and 0.14 at most with a cutoff of 600 eV and exact projectors (6 holes, in r²SCAN). At the top of a tall species the holes' distance moved one by 0.11 eV. No thicker slab of a metal was tested. No shift of a surface species from a free molecule was checked against measurements, and such a one also has the error of the face's vacuum level. The lines are for this coverage, and include the field of the species in the other cells. In three PBEsol tests outside metals, a quarter of the coverage moved a line by 0.14 to 0.37 eV, or 14 to 27% of the species' change to the vacuum level. A line also depends on its structure: bonds 0.02 Å shorter moved one molecule's Hf 4f by 0.22 eV.", "doubts_on_the_structure": ["With the adsorbate, r²SCAN+rVV10 has a magnetic state about 0.04 eV lower, which wasn't taken."], "substrate": {"about": "Its own lines are of a hole in a supercell of 128 atoms of the bulk crystal, at the slab's calculated lattice. The scales' crystals have lattices of their own, so even a pure metal's line can differ a little from the one that sets its scale.", "doubt": "Ta's levels in the clean slab's middle lie 0.8 eV higher than the bulk's, from the Fermi level in r²SCAN. So the slab is probably too thin, or too distorted, and its lines and shifts may be off by as much.", "binding_energy_eV": {"Ta 4f7/2": {"r²SCAN": 24.02, "RPBE": 23.92, "PBEsol": 23.89}, "N 1s": {"r²SCAN": 398.42, "RPBE": 398.45, "PBEsol": 398.64}}, "clean_face's_work_function_eV": {"r²SCAN": 3.28, "RPBE": 3.18, "PBEsol": 3.49}, "work_function_with_the_species_in_r²SCAN_eV": 4.24}, "lines": [{"line": "W 4f7/2", "atom": "W1", "which_is": "W in W(CO)6, bonded to 6 C", "atoms_like_it_with_itself": 1, "bond_lengths_ang": {"C": [2.0, 2.0, 2.02, 2.02, 2.27, 2.27]}, "height_over_the_clean_face's_outermost_heavy_atom_ang": 2.3, "binding_energy_eV": {"r²SCAN": 31.51, "RPBE": 31.48, "PBEsol": 31.44}, "in_r²SCAN": {"bader_charge_without_and_with_the_hole_e": [1.47, 1.13], "species'_gain_of_bader_electrons_with_the_hole": 0.9, "correction_for_the_hole's_images_already_included_eV": -0.01}}, {"line": "O 1s", "atom": "O2", "which_is": "O in W(CO)6, bonded to C, and to Ta of the surface", "atoms_like_it_with_itself": 2, "bond_lengths_ang": {"C": [1.28], "surface Ta": [2.11]}, "height_over_the_clean_face's_outermost_heavy_atom_ang": 1.5, "binding_energy_eV": {"r²SCAN": 531.71, "RPBE": 531.66, "PBEsol": 531.8}, "in_r²SCAN": {"bader_charge_without_and_with_the_hole_e": [-1.19, -0.76], "species'_gain_of_bader_electrons_with_the_hole": 0.86, "correction_for_the_hole's_images_already_included_eV": 0.0}}, {"line": "O 1s", "atom": "O3", "which_is": "O in W(CO)6, bonded to C, and to Ta of the surface", "atoms_like_it_with_itself": 2, "bond_lengths_ang": {"C": [1.2], "surface Ta": [2.28]}, "height_over_the_clean_face's_outermost_heavy_atom_ang": 1.5, "binding_energy_eV": {"r²SCAN": 532.81, "RPBE": 532.69, "PBEsol": 532.83}, "in_r²SCAN": {"bader_charge_without_and_with_the_hole_e": [-1.25, -0.79], "species'_gain_of_bader_electrons_with_the_hole": 0.82, "correction_for_the_hole's_images_already_included_eV": 0.0}}, {"line": "C 1s", "atom": "C4", "which_is": "C in W(CO)6, bonded to O and W, and to 2 Ta of the surface", "atoms_like_it_with_itself": 2, "bond_lengths_ang": {"O": [1.28], "W": [2.27], "surface Ta": [2.05, 2.47]}, "height_over_the_clean_face's_outermost_heavy_atom_ang": 1.3, "binding_energy_eV": {"r²SCAN": 284.45, "RPBE": 284.45, "PBEsol": 284.68}, "in_r²SCAN": {"bader_charge_without_and_with_the_hole_e": [0.15, -0.5], "species'_gain_of_bader_electrons_with_the_hole": 1.09, "correction_for_the_hole's_images_already_included_eV": 0.0}}, {"line": "O 1s", "atom": "O5", "which_is": "O in W(CO)6, bonded to C", "atoms_like_it_with_itself": 2, "bond_lengths_ang": {"C": [1.15]}, "height_over_the_clean_face's_outermost_heavy_atom_ang": 4.6, "doubt": "The hole draws much of an electron from the slab, although it lies over 4 Å above the surface. That state may be weak in a spectrum, whose main line would then lie higher.", "binding_energy_eV": {"r²SCAN": 532.89, "RPBE": 532.79, "PBEsol": 532.86}, "in_r²SCAN": {"bader_charge_without_and_with_the_hole_e": [-1.14, -0.73], "species'_gain_of_bader_electrons_with_the_hole": 0.88, "correction_for_the_hole's_images_already_included_eV": -0.02}}, {"line": "C 1s", "atom": "C6", "which_is": "C in W(CO)6, bonded to O and W", "atoms_like_it_with_itself": 4, "bond_lengths_ang": {"O": [1.15], "W": [2.02]}, "height_over_the_clean_face's_outermost_heavy_atom_ang": 3.8, "binding_energy_eV": {"r²SCAN": 286.2, "RPBE": 285.99, "PBEsol": 286.2}, "in_r²SCAN": {"bader_charge_without_and_with_the_hole_e": [0.86, 0.21], "species'_gain_of_bader_electrons_with_the_hole": 0.96, "range_of_the_like_atoms'_initial-state_shifts_from_this_one_eV": [0.0, 0.13], "correction_for_the_hole's_images_already_included_eV": 0.0}}, {"line": "Ta 4f7/2", "atom": "Ta7", "which_is": "surface Ta bonded to 5 N, and to O and C of the species", "atoms_like_it_with_itself": 2, "bond_lengths_ang": {"N": [2.2, 2.24, 2.24, 2.25, 2.27], "species O": [2.11], "species C": [2.47]}, "height_over_the_clean_face's_outermost_heavy_atom_ang": -0.6, "binding_energy_eV": {"r²SCAN": 24.13, "RPBE": 23.97, "PBEsol": 23.93}, "shifts": [{"from": "the substrate's own line", "eV": {"r²SCAN": 0.11, "RPBE": 0.05, "PBEsol": 0.04}, "initial-state_part_in_r²SCAN_eV": 0.08, "final-state_part_in_r²SCAN_eV": 0.03}], "in_r²SCAN": {"bader_charge_without_and_with_the_hole_e": [2.06, 1.55], "correction_for_the_hole's_images_already_included_eV": 0.0}}, {"line": "Ta 4f7/2", "atom": "Ta8", "which_is": "surface Ta bonded to 5 N, and to O of the species", "atoms_like_it_with_itself": 2, "bond_lengths_ang": {"N": [2.14, 2.19, 2.19, 2.23, 2.3], "species O": [2.28]}, "height_over_the_clean_face's_outermost_heavy_atom_ang": -0.7, "binding_energy_eV": {"r²SCAN": 24.1, "RPBE": 23.94, "PBEsol": 23.9}, "shifts": [{"from": "the substrate's own line", "eV": {"r²SCAN": 0.08, "RPBE": 0.02, "PBEsol": 0.01}, "initial-state_part_in_r²SCAN_eV": -0.03, "final-state_part_in_r²SCAN_eV": 0.11}], "in_r²SCAN": {"bader_charge_without_and_with_the_hole_e": [1.98, 1.49], "correction_for_the_hole's_images_already_included_eV": 0.0}}, {"line": "Ta 4f7/2", "atom": "Ta9", "which_is": "surface Ta bonded to 5 N, and to C of the species", "atoms_like_it_with_itself": 2, "bond_lengths_ang": {"N": [2.22, 2.23, 2.28, 2.33, 2.45], "species C": [2.05]}, "height_over_the_clean_face's_outermost_heavy_atom_ang": -0.4, "binding_energy_eV": {"r²SCAN": 23.53, "RPBE": 23.41, "PBEsol": 23.38}, "shifts": [{"from": "the substrate's own line", "eV": {"r²SCAN": -0.5, "RPBE": -0.5, "PBEsol": -0.51}, "initial-state_part_in_r²SCAN_eV": -0.6, "final-state_part_in_r²SCAN_eV": 0.1}], "in_r²SCAN": {"bader_charge_without_and_with_the_hole_e": [1.88, 1.39], "correction_for_the_hole's_images_already_included_eV": 0.0}}], "agreement_of_the_functionals": {"shifts_whose_sign_they_agree_on": 1, "shifts_whose_sign_they_disagree_on": 0, "other_shifts_within_0.1_eV_of_zero_in_one_or_more": 2, "their_mean_span": "0.05 eV, or 22% of the shifts' mean size"}, "clean_face's_top_atoms'_binding_energies_in_r²SCAN_eV": ["Ta bonded to 5 N, 0.7 Å deep: 23.85"], "structure": {"about": "In Å, with z along the outward normal. The atoms with lines are numbered, and the rest of the species and the slab's nearest atoms follow.", "cell_ang": [[12.409, 0.0, 0.0], [0.0, 12.409, 0.0], [0.0, 0.0, 20.0]], "atoms": ["W1 0.00 0.00 0.00", "O2 2.64 -1.68 -0.84", "O3 -2.70 -1.49 -0.77", "C4 -1.40 1.46 -1.04", "O5 1.17 -1.83 2.31", "C6 0.75 -1.17 1.47", "Ta7 3.01 -1.59 -2.91", "Ta8 3.10 1.64 -3.01", "Ta9 0.18 -1.55 -2.68", "C 1.65 1.05 -0.41", "O 2.70 1.49 -0.77", "C 1.40 -1.46 -1.04", "O -2.64 1.68 -0.84", "C -0.75 1.17 1.48", "O -1.16 1.84 2.31", "C -1.65 -1.05 -0.41", "Ta -0.18 1.55 -2.68", "Ta -3.00 1.59 -2.91", "N 1.58 0.14 -3.03", "N 3.07 1.30 -5.17", "N 1.52 3.15 -2.83", "N 1.57 -3.26 -2.94", "N 4.70 3.16 -2.71", "N 3.33 -1.52 -5.13", "N 4.65 -0.05 -2.78", "N 4.67 -3.13 -2.82", "Ta -3.10 -1.64 -3.01", "N -1.58 -0.14 -3.03", "N -1.52 -3.15 -2.82", "N -0.21 -1.57 -5.09", "N -1.57 3.26 -2.94", "Ta 1.74 3.06 -5.04", "Ta 4.48 3.06 -5.04", "Ta 1.57 -2.90 -5.10", "Ta 1.53 -0.22 -5.11", "Ta 6.13 1.51 -3.06", "Ta 3.16 4.73 -3.02", "Ta 4.83 0.01 -5.04", "Ta 3.20 -4.74 -3.05", "Ta 4.61 -3.30 -5.08"]}, "run_times": ["the ground state of a slab in VASP, in PBEsol and then RPBE and then r²SCAN (109 atoms): 2,722 s on 16 vCPUs (Intel Xeon).", "a core hole of a slab in VASP, in PBEsol and then RPBE and then r²SCAN, 9 runs (109 atoms): 2,238 to 4,388 s each on 16 vCPUs (AMD EPYC, Intel Xeon)."]}